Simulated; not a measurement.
{"formula": "Ni2Cu", "space_group": "Immm", "property": "orbital make-up of the electronic states", "method": {"name": "r²SCAN, with Löwdin's projections of the states", "program": "our DFT code", "known_error": "In our tests on 61 crystals, our DFT code and VASP agreed within 0.05 eV on a centre and 1 point on a share nine times in ten, but another choice of orbitals often changes a share by 10 to 60% of itself, and typically moves a centre by 0.1 eV, or by 0.3 for an early metal's d and 0.7 for a metal's p."}, "notes": ["Our DFT code projects the states on free atoms' orbitals, made orthogonal by Löwdin's method, and our own script averages over energy, so counts and shares are approximate.", "A shell's centre is the mean energy of the middle 80% of its filled states, over all its element's atoms, and its marks are the means around their 10% and 90% points. Its count includes its share of the bonds, so a formally empty shell has one too.", "Energies are from the Fermi level, and states are counted down to −12 eV. A shell may have gaps between its marks, so its centre is a mean and needn't be a level. Weight in a distant band can pull a mark far out, and the centre too.", "Densities of states are of both spins, and are converged to about 5%, except beside narrow peaks and in dips. Those at the Fermi level are averaged over about 0.1 eV, so beside a steep edge they take in its tail.", "The rest of the states lies in shells that aren't named, such as most elements' outer s, or in no orbital, as between the atoms. Most metals' empty p shells aren't projected on, so their neighbours' counts and shares take in part of that weight.", "The remaining notes are on the crystal's structure and ground state.", "r²SCAN can give a metal moments that are too large, or that the real one lacks, and can choose the wrong order."], "caution": "The crystal's structure or ground state is in some doubt; see the notes after the results.", "structure": {"cell": {"a": 2.484, "b": 3.497, "c": 7.458}, "sites": [["Ni", "4i", 0, 0, 0.3312], ["Cu", "2a", 0, 0, 0]], "relaxed_in": "r²SCAN", "starting_structure": "a calculated one from the Alexandria database"}, "values": {"filled_shells": {"Ni 3d": {"electrons_per_atom": 8.8, "centre_eV": -2.07, "lower_mark_eV": -4.2, "upper_mark_eV": -0.6}, "Cu 3d": {"electrons_per_atom": 9.7, "centre_eV": -3.12, "lower_mark_eV": -4.6, "upper_mark_eV": -1.4}}, "states_at_the_fermi_level_per_eV_per_atom": 1.15, "mean_states_per_eV_per_atom_in_ranges_from_the_fermi_level": {"−1.5 to 0 eV": 1.79, "−0.3 to 0 eV": 1.15, "0 to 0.3 eV": 1.22, "0 to 1.5 eV": 0.52}, "shares_at_the_fermi_level_percent": {"Ni 3d": 85, "Cu 3d": 6, "the rest": 9}, "states_at_the_fermi_level_per_eV_per_atom_of_its_element": {"Ni 3d": 1.48, "Cu 3d": 0.21}}, "ground_state": {"method": "r²SCAN", "program": "our DFT code", "energy_above_hull_meV_per_atom": 60, "magnetic_order": "ferromagnetic"}, "notes_on_the_results": {"notes": ["Within 1.5 eV of the Fermi level the density of states, per eV and atom and averaged over about 0.1 eV, is highest (3.28) at −1.00 eV. Within 1.5 eV of the Fermi level it is lowest (0.27) at the upper end of that range.", "The remaining notes are on the crystal's structure and ground state.", "Another structure of this formula, one from Alexandria in space group P-3m1, lies 23 meV per atom below the crystal."]}, "run_times": {"this_property": ["Our DFT code, r²SCAN single point with density of states (3 atoms, 15×15×15 k-mesh, 28×28×28 k-mesh for the density of states, spin-polarised): 78 s on 16 vCPUs (Intel Xeon)."]}}